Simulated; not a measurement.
{"formula": "ScF3", "space_group": "Pm-3m", "property": "point defect", "of": {"defect": "interstitial Sc"}, "method": {"name": "DD-RSH-CAM supercell at one k-point, with the atoms held where r²SCAN left them after a search in PBEsol, and corrected for its size", "program": "VASP 6.6.1, with our DFT code for the band gap and the permittivities, and pydefect 0.10.1 for the correction"}, "notes": ["Charges from +3 to −1 were calculated, in a supercell of 48 atoms whose images lie 9.9 Å apart. There, at one mean-value k-point, away from Γ, VASP relaxed twelve defect structures with PBEsol, and then, with r²SCAN, the best at each charge that the defect held. A relaxation stops, often at its first step in the second functional, once it is predicted to gain under 4 meV more in the first or 8 meV in the second, and that gain is counted. One that runs out of steps may have up to 50 meV left. The size correction (after Kumagai and Oba) uses a static permittivity of 7.4.", "Where Sc has a partly filled d or f shell, its levels are less sure, since its structures and spins come from semilocal functionals, and a hybrid too can misplace such a shell.", "Each charge's spin was chosen at a k-point that splits degenerate levels, and in PBEsol unless another came close there, so a higher one may be the true one. Only the nearest neighbours are listed, so longer bonds may be left out.", "In our tests on seven alkali halides, DD-RSH-CAM's gap was within 0.45 eV of the measured one in five, and 0.8 and 1.3 eV too wide in the two fluorides. So this gap may be too wide, and levels may lie nearer one edge or both than is given.", "The remaining notes are on the crystal's structure and ground state.", "The gap of a halide in r²SCAN is typically 25 to 35% too narrow, by our tests."], "caution": "Some of these results are doubtful; see the notes after them.", "values": {"host_band_gap_eV": 14.09, "stable_charges": null, "transition_levels": [{"charges": "+3/+2", "above_valence_band_eV": 8.75, "below_conduction_band_eV": 5.34}, {"charges": "+2/0", "above_valence_band_eV": null, "below_conduction_band_eV": null}]}, "structure": {"cell": {"a": 4.03}, "sites": [["Sc", "1a", 0, 0, 0], ["F", "3d", 0.5, 0, 0]], "relaxed_in": "r²SCAN", "starting_structure": "a calculated one from the Materials Project"}, "ground_state": {"method": "r²SCAN", "program": "our DFT code", "energy_above_hull_meV_per_atom": 0, "magnetic_order": "none"}, "notes_on_the_results": {"notes": ["VASP then ran DD-RSH-CAM on five of the defect's structures and on the perfect cell, with the atoms held. Those are the states that were stable in r²SCAN or might become so, with any other spin that lay lowest in PBEsol but that neither of the two could hold, and the hybrid hasn't tested any other charge. The valence-band top is the perfect cell's highest level, moved by r²SCAN's step from its k-point to the true top, and the gap of 14.1 eV is DD-RSH-CAM's by our DFT code. DD-RSH-CAM's share of exact exchange falls from 100% at short range to 47% at long range, which is the inverse of the crystal's electronic permittivity, and is half way between at 0.4 Å.", "The study in r²SCAN has these doubts. At a charge of −1, but for the move of the conduction-band bottom to HSE06's, electrons are bound hardly more deeply than in the perfect crystal, if at all, and may lie on the host. So that charge isn't counted. The closed shell at a charge of +1 came out unstable beside a stable open one, from whose structure it wasn't started. So a lower form or spin of it may have been missed, and its energy and levels aren't settled. Whether a charge more negative than 0 is stable isn't known, since that turns on an energy that this method can't give. The hybrid ran only on its structures, so a level beside a charge of +1 and −1 isn't settled here either.", "As the Fermi level rises through the gap, the defect's charge seems to go from +3 to +2, then 0. (+3/+2) lies 8.75 eV above the valence-band top and 5.34 eV below the conduction-band bottom. (+2/0) isn't settled, and came out 11.71 eV above the valence-band top and 2.39 eV below the conduction-band bottom. It takes more than one electron at once (negative U), and there the charge +1 lies 1.37 eV higher. No negative state was found to be stable in the gap (though the crossing (0/−1) lies only 0.04 eV inside the conduction band).", "Counting from the valence-band top, the study from r²SCAN's energies, in HSE06's gap of 8.8 eV, has (+3/+2) at 6.10 eV; (+2/0) at 7.59 eV; (0/−1) at 8.49 eV. That puts (+3/+2) 2.70 eV, (+2/0) 1.21 eV and (0/−1) 0.31 eV below HSE06's conduction-band bottom. Not all of that study's levels are settled.", "At a charge of +3, it has 8 F at 2.15 to 2.34 Å, and 3 F atoms have moved 0.8 to 0.9 Å towards it. At a charge of +2, with one unpaired electron and 99% of the atoms' spin on one Sc, it has 8 F at 2.34 to 2.51 Å. At a charge of 0, with one unpaired electron and 89% of the atoms' spin on one Sc, it has 5 F at 2.20 to 2.29 Å, and one F atom has moved 1.4 Å away from it.", "At a charge of −1, DD-RSH-CAM leaves a force of 1.2 eV/Å, net of any in the perfect cell, on an atom of a localised state that misses being stable by 0.04 eV, so that state might gain up to some tenths of an eV by relaxing.", "The remaining notes are on the crystal's structure and ground state.", "The crystal's relaxation began in space group R32 with 4 atoms in the primitive cell, and ended within 0.03 Å of the higher symmetry of space group Pm-3m."], "on_the_method": {"known_error": "This sort of defect wasn't checked systematically, but donors' levels deeper than 0.1 eV were 0.4 eV from measured ones on average, and anion vacancies' 0.2 eV."}}, "run_times": {"this_property": ["Our DFT code, r²SCAN DFPT permittivity and Born charges with their ground state (4 atoms, 128 k-points, further k-points of its own for the field's response): 8 s on 4 vCPUs (AMD EPYC).", "Our DFT code, RPA@r²SCAN dielectric matrix at one q-point with its ground state (4 atoms, 2×2×2 k-mesh, 588 empty bands, 150 eV screening cutoff): 5 s on 4 vCPUs (Intel Xeon).", "Our DFT code, DD-RSH-CAM single point (4 atoms, 5×5×5 k-mesh): 6 s on 16 vCPUs (AMD EPYC).", "Our DFT code, DD-RSH-CAM's screened stand-in single point with band energies (4 atoms, 5×5×5 k-mesh, bands at 1 k-point): 9 s on 16 vCPUs (AMD EPYC).", "Our DFT code, r²SCAN single point (4 atoms, 128 k-points): 5 s on 4 vCPUs (AMD EPYC).", "Our DFT code, HSE06 single point with band energies (4 atoms, 5×5×5 k-mesh, bands at 1 k-point): 17 s on 16 vCPUs (AMD EPYC).", "Our DFT code, r²SCAN single point with band energies (4 atoms, 7×7×7 k-mesh, bands at 4 k-points): 3 s on 4 vCPUs (AMD EPYC).", "Our DFT code, r²SCAN DFPT Γ-point phonons, permittivity and Born charges with their ground state (4 atoms, 128 k-points, further k-points of its own for the field's response): 9 s on 4 vCPUs (AMD EPYC).", "pydefect, finite-size charge corrections, 17 runs: 2 to 3 s each on 4 vCPUs (AMD EPYC), summing to 48 s.", "Its runs, timed or not, include those on the perfect crystal, and the semilocal search for the defect's structures."]}}